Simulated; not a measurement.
{"property": "formation energy and charge levels of a defect in a 2D semiconductor or insulator", "host": "monolayer MoTe₂ (2H)", "formula": "MoTe2", "defect": "an interstitial of Mn inside the layer", "symbol": "Mn_i", "series": ["Interstitials in monolayer MoTe₂, with what is put in changing", "Monolayers with Mn as an interstitial, with the host changing"], "method": "Plane-wave PAW DFT in our DFT code, on a free-standing monolayer that repeats only in its plane, with no symmetry and no vibrations. r²SCAN+rVV10 made 103 rough relaxations in a cell of 36 sites at one k-point, from different sites, remade bonds, random moves and net spins, and from the lowest neutral shapes among 120 relaxations in the learned potential PET-MAD and in another. r²SCAN+rVV10 relaxed the lowest few at each charge in the main cell of 108 sites at Γ, and HSE06, which has no dispersion here, relaxed the lowest few of those, and each charge's shape at the next. r²SCAN+rVV10 also tried HSE06's lowest. rev-vdW-DF2 relaxed only r²SCAN+rVV10's lowest, or failing that HSE06's. Each of these three functionals has its own lattice, which is held. Forces were brought under 0.025 eV/Å. The charges from −2 to +2 were tried. The screened hybrid is a single point on HSE06's structure. It is r²SCAN with a share of exact exchange that follows the sheet's calculated screening, from 5% at short range to 100% at long range. Spin–orbit coupling is only in the values that name it, which are single points with any moment along the normal. Each listed charge's lowest state in the main cell was tested by our DFT code's search for lower electronic states. A charged cell is corrected to a lone defect by our own form of the dielectric-slab correction (after Komsa and others, Phys. Rev. X 4, 031044), with r²SCAN+rVV10's static polarisabilities and the far atoms' potentials. The large cell has 243 sites.", "lab_check_and_known_error": "This kind missed its lab check for levels, sites and ionisation energies, and passed it for the type of doping. The levels were measured by tunnelling in Mo and W dichalcogenides on substrates, while these sheets are free, and are themselves uncertain by 0.1 to 0.35 eV. With spin–orbit shifts added, HSE06's one-electron levels missed 21 measured depths by 0.30 eV on average (14% of the gap, against a mark of 10%), mostly by being shallower, and ordered 87% of clearly different pairs rightly. Its charge transition levels missed 12 by 0.29 eV (15%), the screened hybrid's by 0.27 (14%), and both ordered only 55% rightly. HSE06 had the measured type of doping in 24 of 26 cases, and the site, shape or spin in 10 of 14, some of them measured on thicker crystals, and two hosts' ionisation energies missed by 3% on average. Before doubtful measurements were set aside those were 25 of 29, 10 of 15 and, for three hosts, 6%. No formation energy was checked against a measurement. In r²SCAN+rVV10, and mostly in Mo and W dichalcogenides, a cell about twice as large moved formation energies and levels by 0.02 eV on average (under 1% of the mean energy or gap), though a shallow carrier's can move by 0.2. In that functional VASP repeated 49 formation energies to 0.02 eV on average (0.7% of their mean size), and 99 levels to under 0.01 eV (0.3% of the gap). In 59 cases from across this kind, a search with three times the starts found an HSE06 state that was over 0.1 eV lower (4% of a typical gap) at 10 of 195 charges, by up to 0.85 eV, though at none in a Mo or W dichalcogenide.", "definitions": "A defect counts as named while its guests stay near their sites and no other atom leaves its own by most of a bond. Other defects of the same atoms, such as swaps, weren't searched in full. Charge transition levels are thermodynamic, between the lowest shapes and spins found at each charge, and include the weakly screened energy of charging a sheet in vacuum. Of the band gaps, only the screened hybrid's and G₀W₀'s have that energy too, so a level just beyond another method's edge (a negative depth) can be inside a free sheet's gap. The screened hybrid's depths can be a few tenths of an eV too large, as its gap is mostly wider than G₀W₀'s and lacks spin–orbit coupling. A substrate or a dielectric would narrow the gap, and make donors and acceptors shallower. A carrier spreads over the cell if its mean weight on the outer half of the atoms is over 60% of that on all. A charge that is only such a carrier isn't counted, and a method that doesn't hold a charge has no value for its levels. A defect that is positive at mid-gap acts as a donor, and one that is negative as an acceptor, while a neutral one may still be a deep trap. There two charges are given where a level lies within 0.1 eV, and a neutral defect's spread carrier counts as given up. The screening length is 2π times the in-plane polarisability. One-electron levels are Kohn–Sham eigenvalues above that method's valence band, aligned by the far atoms with no charge correction. They're among the ten bands on either side of the last filled one, less those that spread over the cell. Without spin or spin–orbit coupling each holds two electrons. HSE06's solid reservoirs have r²SCAN+rVV10's cells, which are scaled to its own minimum unless they hold layers, chains or molecules. In a limit that is rich in one of the host's elements, the monolayer sets the other's, and no further compound is considered. A method in which the monolayer is unstable against its elements has no such limits. Heights count from the bent sheet, and nearest atoms are in Å from the defect's middle, with z along the normal. Moments are Hirshfeld's. A small v is a vacancy.", "notes": ["The functionals differ over magnetic metals, and HSE06 suits them least, so formation energies from metallic Mn are less sure, though the levels don't rest on that. In HSE06, r²SCAN+rVV10 and rev-vdW-DF2 that metal has 4.0, 2.8 and 0.5 μB, and a cohesion of 2.3, 3.3 and 4.0 eV an atom.", "Mn_i(+1) has opposed moments in HSE06, which favours them, so it may be a broken-symmetry stand-in for the true spin state. Its largest moment is 3.2 μB there, and 2.6 in r²SCAN+rVV10.", "Mn_i(+1) ended with other moments in rev-vdW-DF2 than it started with.", "Mn_i(-1) has another spin within 0.05 eV in HSE06, so its spin is undecided.", "Mn_i(-2) is counted, in r²SCAN+rVV10 and the runs that start from it, with another shape. There: One Mn lies in the sheet's middle plane, in a hollow, with 3 Mo at 2.43 (×2) and 2.45 Å and 6 Te at 2.68 (×3) and 2.70 (×3) Å. Of the host's atoms, these have drawn together: Mo–Mo from 3.54 to 3.18 Å.", "Mn_i(-2) has opposed moments in HSE06, which favours them, so it may be a broken-symmetry stand-in for the true spin state. Its largest moment is 3.9 μB there, and 2.8 in r²SCAN+rVV10.", "At the charge +2, HSE06 didn't hold a further hole at the defect."], "host_values": {"lattice_constants_Å": {"HSE06": [3.512], "r²SCAN+rVV10": [3.54], "rev-vdW-DF2": [3.538]}, "bonds_in_HSE06_Å": {"Mo–Te": [2.7]}, "band_gap_eV": {"HSE06": 1.57, "screened hybrid": 1.9, "r²SCAN+rVV10": 1.17, "rev-vdW-DF2": 1.11, "r²SCAN+rVV10 with spin–orbit coupling": 1.04, "G₀W₀ from r²SCAN, on HSE06's structure": 1.67}, "valence_band_from_the_vacuum_eV": {"HSE06": -5.22, "screened hybrid": -5.4, "r²SCAN+rVV10": -5.08, "rev-vdW-DF2": -5.08, "r²SCAN+rVV10 with spin–orbit coupling": -4.95}, "static_screening_length_in_r²SCAN+rVV10_Å": 67.6, "carriers_trapped_by_the_perfect_sheet": {"about": "In the same cells and methods, the sheet with no defect was searched for a pair of holes or of electrons that traps itself, from joined atoms and broken bonds, and in HSE06 for a single carrier, from a few distortions. A positive depth means that they are lower trapped than in the band, and a negative one that the state is metastable. No barrier to trapping was calculated, and none of this was checked against a measurement.", "states": [{"carriers": "an electron", "structure_in_HSE06": "No bond is made or broken. The largest moment is 0.78 μB, on Mo.", "transition": "(0/-1)", "below_the_conduction_band_eV": {"HSE06": -0.06, "screened hybrid": 0.02}}, {"carriers": "two electrons", "structure_in_HSE06": "No bond is made or broken. The largest moment is 0.80 μB, on Mo.", "transition": "(0/-2)", "below_the_conduction_band_eV": {"HSE06": -0.33, "screened hybrid": -0.24}}]}, "formation_energy_eV_per_formula_unit": {"HSE06": -1.0, "r²SCAN+rVV10": -0.66, "rev-vdW-DF2": -0.53}}, "formation_energy_when_neutral_eV": {"from α-Mn": {"HSE06": 1.18, "r²SCAN+rVV10": 0.88, "rev-vdW-DF2": 1.14, "r²SCAN+rVV10 in the large cell": 0.85}}, "energy_released_as_the_free_neutral_atom_joins_the_sheet_eV": {"HSE06": 1.07, "r²SCAN+rVV10": 2.46, "rev-vdW-DF2": 2.87, "r²SCAN+rVV10 in the large cell": 2.48}, "charge_with_the_Fermi_level_at_mid_gap": {"HSE06": "0", "screened hybrid": "0", "r²SCAN+rVV10": "0", "rev-vdW-DF2": "0"}, "charges_stable_within_the_gap": {"HSE06": [1, 0, -1], "screened hybrid": [1, 0, -1]}, "charge_transition_levels": [{"transition": "(+1/0)", "from_the_vacuum_eV": {"HSE06": -4.78, "screened hybrid": -4.79, "r²SCAN+rVV10": -4.85, "rev-vdW-DF2": -4.84, "r²SCAN+rVV10 with spin–orbit coupling": -4.82, "r²SCAN+rVV10 in the large cell": -4.86}, "above_the_valence_band_eV": {"HSE06": 0.43, "screened hybrid": 0.61, "r²SCAN+rVV10": 0.23, "rev-vdW-DF2": 0.24, "r²SCAN+rVV10 with spin–orbit coupling": 0.12, "r²SCAN+rVV10 in the large cell": 0.21}, "below_the_conduction_band_eV": {"HSE06": 1.14, "screened hybrid": 1.29, "r²SCAN+rVV10": 0.95, "rev-vdW-DF2": 0.87, "r²SCAN+rVV10 with spin–orbit coupling": 0.92, "r²SCAN+rVV10 in the large cell": 0.96}}, {"transition": "(0/-1)", "from_the_vacuum_eV": {"HSE06": -3.82, "screened hybrid": -3.74, "r²SCAN+rVV10": -3.81, "rev-vdW-DF2": -3.79, "r²SCAN+rVV10 with spin–orbit coupling": -3.8, "r²SCAN+rVV10 in the large cell": -3.8}, "above_the_valence_band_eV": {"HSE06": 1.4, "screened hybrid": 1.66, "r²SCAN+rVV10": 1.26, "rev-vdW-DF2": 1.29, "r²SCAN+rVV10 with spin–orbit coupling": 1.15, "r²SCAN+rVV10 in the large cell": 1.27}, "below_the_conduction_band_eV": {"HSE06": 0.17, "screened hybrid": 0.24, "r²SCAN+rVV10": -0.09, "rev-vdW-DF2": -0.18, "r²SCAN+rVV10 with spin–orbit coupling": -0.11, "r²SCAN+rVV10 in the large cell": -0.1}}, {"transition": "(-1/-2)", "from_the_vacuum_eV": {"HSE06": -3.49, "screened hybrid": -3.13, "r²SCAN+rVV10": -3.21, "r²SCAN+rVV10 with spin–orbit coupling": -3.2, "r²SCAN+rVV10 in the large cell": -3.26}, "above_the_valence_band_eV": {"HSE06": 1.73, "screened hybrid": 2.27, "r²SCAN+rVV10": 1.86, "r²SCAN+rVV10 with spin–orbit coupling": 1.74, "r²SCAN+rVV10 in the large cell": 1.81}, "below_the_conduction_band_eV": {"HSE06": -0.16, "screened hybrid": -0.36, "r²SCAN+rVV10": -0.69, "r²SCAN+rVV10 with spin–orbit coupling": -0.71, "r²SCAN+rVV10 in the large cell": -0.64}, "notes_on_the_results": {"caution": ["In HSE06 and the screened hybrid the perfect sheet's own level for trapped electrons is deeper than this one or within 0.2 eV of it, so in this step the defect holds them little better, if at all. At the charge -2, r²SCAN+rVV10 has another shape or spin than HSE06, and rev-vdW-DF2 starts from that."]}}], "agreement_of_the_methods": "HSE06, r²SCAN+rVV10 and rev-vdW-DF2 agree on the sign of the formation energy from the elements, and span 0.30 eV, or 25% of the largest. HSE06, screened hybrid, r²SCAN+rVV10 and rev-vdW-DF2 agree on its charge at mid-gap. From the vacuum, the 4 functionals' (+1/0) levels span 0.07 eV, or 4% of HSE06's gap. From the vacuum, the 4 functionals' (0/-1) levels span 0.08 eV, or 5% of HSE06's gap. From the vacuum, the 3 functionals' (-1/-2) levels span 0.36 eV, or 23% of HSE06's gap.", "states": [{"charge": 1, "method": "HSE06", "net_spin_μB": 2, "structure": "One Mn lies in the sheet's middle plane, in a hollow, with 3 Mo at 2.42 Å and 6 Te at 2.71 Å.", "largest_moments_μB": ["Mn 3.18", "Mo -0.46", "Mo -0.46", "Mo -0.46"], "Bader_charges_e": ["Mn +0.50"], "one_electron_levels_in_the_gap_eV": {"HSE06": ["0.85: up, empty, 61% on Mo, 33% on Te, 6% on Mn", "1.39 (×2): up, empty, 74% on Mo, 21% on Te", "1.48: down, empty, 61% on Mo, 32% on Te, 8% on Mn"], "r²SCAN+rVV10 with spin–orbit coupling": ["0.39: empty", "0.88: empty", "0.92 (×2): empty"]}, "charge_correction_eV": 0.66, "nearest_atoms": ["Mn 0.00 0.00 -0.01", "Mo 2.09 -1.21 -0.01", "Mo 0.00 2.42 -0.01", "Mo -2.09 -1.21 -0.01", "Te 1.80 1.04 -1.74", "Te 0.00 -2.08 -1.74", "Te -1.80 1.04 -1.74", "Te 1.80 1.04 1.72", "Te -1.80 1.04 1.72", "Te 0.00 -2.08 1.72", "Mo -3.59 2.08 -0.01", "Mo 3.59 2.07 -0.01", "Mo 0.00 -4.15 0.00"]}, {"charge": 0, "method": "HSE06", "net_spin_μB": 3, "structure": "One Mn lies in the sheet's middle plane, in a hollow, with 3 Mo at 2.39 Å and 6 Te at 2.71 Å.", "largest_moments_μB": ["Mn 3.13", "Mo -0.24", "Mo -0.24", "Mo -0.24", "Mo 0.13", "Mo 0.13", "Mo 0.13"], "Bader_charges_e": ["Mn +0.48"], "one_electron_levels_in_the_gap_eV": {"HSE06": ["0.51: up, filled, 62% on Mo, 31% on Te, 7% on Mn", "1.41 (×2): up, empty, 75% on Mo, 20% on Te, 5% on Mn"], "r²SCAN+rVV10 with spin–orbit coupling": ["0.36: filled", "0.96 (×2): empty"]}, "nearest_atoms": ["Mn 0.00 0.00 0.00", "Mo 2.07 -1.20 0.00", "Mo 0.00 2.39 0.00", "Mo -2.07 -1.20 0.00", "Te 0.00 -2.08 -1.73", "Te 1.80 1.04 1.73", "Te 1.80 1.04 -1.73", "Te 0.00 -2.08 1.73", "Te -1.80 1.04 -1.73", "Te -1.80 1.04 1.73", "Mo 3.59 2.07 0.00", "Mo 0.00 -4.14 0.00", "Mo -3.59 2.07 0.00"]}, {"charge": -1, "method": "HSE06", "net_spin_μB": 4, "structure": "One Mn lies in the sheet's middle plane, in a hollow, with 3 Mo at 2.43 Å and 6 Te at 2.70 Å.", "largest_moments_μB": ["Mn 3.25", "Mo 0.64", "Mo 0.61", "Mo -0.24", "Mo -0.22", "Mo -0.21", "Mo 0.08"], "Bader_charges_e": ["Mn +0.50"], "one_electron_levels_in_the_gap_eV": {"HSE06": ["0.45: up, filled, 66% on Mo, 30% on Te", "0.86: up, filled, 75% on Mo, 20% on Te, 6% on Mn", "1.38: up, empty, 73% on Mo, 22% on Te, 5% on Mn"], "r²SCAN+rVV10 with spin–orbit coupling": ["0.37: filled", "0.82: filled", "0.95: empty"]}, "charge_correction_eV": 0.62, "nearest_atoms": ["Mn 0.00 0.00 -0.01", "Mo 2.12 -1.19 0.00", "Mo -2.12 -1.18 0.00", "Mo 0.00 2.44 0.00", "Te 0.00 -2.08 -1.71", "Te 1.78 1.05 -1.73", "Te 0.00 -2.08 1.70", "Te -1.79 1.06 -1.73", "Te 1.78 1.05 1.72", "Te -1.79 1.05 1.72", "Mo 3.57 2.09 0.00", "Mo -3.58 2.08 0.00", "Mo 0.00 -4.18 0.00"], "next_states_found": [{"higher_by_eV": {"HSE06": 0.03}, "net_spin_μB": 2, "structure": "One Mo lies in the sheet's middle plane, in a hollow, with 2 Mo at 2.58 Å, 6 Te at 2.68 (×2), 2.71 (×2) and 2.81 (×2) Å and 1 Mn at 2.73 Å. One Mn lies 1.34 Å sideways from a site of Mo, with 6 Te at 2.64 (×2), 2.77 (×2) and 3.15 (×2) Å and 3 Mo at 2.69, 2.73 and 2.83 Å. From it, that site's other neighbours are 2 Te at 3.87 Å. Its moments are opposed (a broken-symmetry state), so this isn't a true gap between multiplets."}, {"higher_by_eV": {"HSE06": 0.04}, "net_spin_μB": 2, "structure": "One Mn lies in the sheet's middle plane, in a hollow, with 3 Mo at 2.41 Å and 6 Te at 2.69 (×2) and 2.71 (×4) Å. Its moments are opposed (a broken-symmetry state), so this isn't a true gap between multiplets."}]}, {"charge": -2, "method": "HSE06", "net_spin_μB": 3, "structure": "One Mo lies in the sheet's middle plane, in a hollow, with 2 Mo at 2.58 Å, 6 Te at 2.68 (×2), 2.70 (×2) and 2.81 (×2) Å and 1 Mn at 2.76 Å. One Mn lies 1.39 Å sideways from a site of Mo, with 6 Te at 2.65 (×2), 2.74 (×2) and 3.12 (×2) Å and 3 Mo at 2.66, 2.76 and 2.79 Å. From it, that site's other neighbours are 2 Te at 3.92 Å.", "largest_moments_μB": ["Mn 3.85", "Mo -0.66", "Mo 0.63", "Mo -0.45", "Mo -0.39", "Mo -0.35", "Mo 0.32"], "Bader_charges_e": ["Mo +0.55", "Mn +0.73"], "one_electron_levels_in_the_gap_eV": {"HSE06": ["0.30: up, filled, 69% on Mo, 31% on Te", "0.48: up, filled, 60% on Te, 27% on Mo, 13% on Mn", "0.67: up, filled, 66% on Mo, 27% on Te, 6% on Mn", "1.37: up, empty, 71% on Mo, 28% on Te", "0.06: down, filled, 60% on Mo, 32% on Te, 8% on Mn", "0.10: down, filled, 62% on Mo, 33% on Te, 5% on Mn", "0.32: down, filled, 63% on Mo, 32% on Te, 6% on Mn", "0.50: down, filled, 64% on Mo, 31% on Te, 5% on Mn", "1.45: down, empty, 74% on Mo, 24% on Te"], "r²SCAN+rVV10 with spin–orbit coupling": ["0.45: filled", "0.67: filled", "0.83: filled"]}, "charge_correction_eV": 2.58, "nearest_atoms": ["Mo -1.41 0.39 0.00", "Mn 1.33 0.11 0.00", "Mo -1.66 2.97 0.00", "Mo -3.72 -0.77 0.00", "Te 2.00 -1.65 1.86", "Te 2.00 -1.65 -1.86", "Mo 3.86 -0.68 0.00", "Te -1.73 -1.62 1.74", "Te -1.73 -1.62 -1.74", "Te 0.08 1.77 1.79", "Te 0.08 1.77 -1.79", "Mo 1.87 2.85 0.00", "Te -3.37 1.47 1.70", "Te -3.37 1.47 -1.70", "Te 3.57 1.47 1.70", "Te 3.57 1.47 -1.70", "Mo -1.77 -3.70 0.00", "Mo 1.97 -3.68 0.00"], "next_states_found": [{"higher_by_eV": {"HSE06": 0.13}, "net_spin_μB": 1, "structure": "One Mo lies in the sheet's middle plane, in a hollow, with 2 Mo at 2.60 Å, 6 Te at 2.68 (×2), 2.71 (×2) and 2.80 (×2) Å and 1 Mn at 2.73 Å. One Mn lies 1.32 Å sideways from a site of Mo, with 6 Te at 2.65 (×2), 2.77 (×2) and 3.16 (×2) Å and 3 Mo at 2.70, 2.73 and 2.84 Å. From it, that site's other neighbours are 2 Te at 3.87 Å. Its moments are opposed (a broken-symmetry state), so this isn't a true gap between multiplets."}, {"higher_by_eV": {"HSE06": 0.17}, "net_spin_μB": 5, "structure": "One Mn lies in the sheet's middle plane, in a hollow, with 3 Mo at 2.45 Å and 6 Te at 2.69 Å."}]}], "lowest_neutral_shapes_of_the_search": [{"method": "r²SCAN+rVV10, roughly, in the small cell", "above_the_lowest_eV": 0.0, "net_spin_μB": 3, "structure": "One Mn lies in the sheet's middle plane, in a hollow, with 3 Mo at 2.40 Å and 6 Te at 2.69 (×4) and 2.71 (×2) Å."}, {"method": "r²SCAN+rVV10, roughly, in the small cell", "above_the_lowest_eV": 0.76, "net_spin_μB": 1, "structure": "One Mo lies in the sheet's middle plane, in a hollow, with 2 Mo at 2.61 and 2.64 Å, 6 Te at 2.70 (×2), 2.73 (×2) and 2.84 (×2) Å and 1 Mn at 2.73 Å. One Mn lies in the sheet's middle plane, in a hollow, with 6 Te at 2.57 (×2), 2.68 (×2) and 2.98 (×2) Å and 3 Mo at 2.64, 2.68 and 2.73 Å. A site of Mo is empty, and around it Te–Te is 3.40, 3.52, 3.64 (×2), 3.67, 3.79 (×2) and 3.88 (×2) Å, against 3.54 and 3.59 Å in the perfect sheet."}, {"method": "r²SCAN+rVV10, roughly, in the small cell", "above_the_lowest_eV": 0.81, "net_spin_μB": 5, "structure": "One Mn lies in the sheet's middle plane, in a hollow, with 3 Mo at 2.42 Å and 6 Te at 2.70 Å. Of the host's atoms, these have drawn together: Mo–Mo from 3.54 to 3.05 Å (×2), Mo–Mo from 3.54 to 3.07 Å, Mo–Mo from 3.54 to 3.17 Å and Mo–Mo from 3.54 to 3.18 Å (×2)."}, {"method": "r²SCAN+rVV10, roughly, in the small cell", "above_the_lowest_eV": 0.86, "net_spin_μB": 3, "structure": "One Mo lies in the sheet's middle plane, in a hollow, with 2 Mo at 2.57 and 2.61 Å, 1 Mn at 2.62 Å and 6 Te at 2.70 (×2), 2.74 (×2) and 2.83 (×2) Å. One Mn lies 1.25 Å sideways from a site of Mo, with 6 Te at 2.55 (×2), 2.67 (×2) and 3.26 (×2) Å and 3 Mo at 2.62, 2.73 and 2.83 Å. From it, that site's other neighbours are 2 Te at 3.87 Å."}], "run_times": ["r²SCAN+rVV10 single point in our DFT code (36 atoms): 14 s on 4 vCPUs (AMD EPYC).", "r²SCAN+rVV10 rough relaxations of the search, up to eight in turn, in our DFT code, 21 runs (37 atoms): 60 to 4,455 s each on 4 vCPUs (AMD EPYC, Intel Xeon).", "relaxations with a learned potential, and not DFT (37 atoms): 12 s on one shared H100.", "relaxations with the learned potential PET-MAD, and not DFT (37 atoms): 115 s on 16 vCPUs (AMD EPYC).", "r²SCAN+rVV10 single point in our DFT code, 6 runs (108 to 109 atoms): 43 to 401 s each on 16 vCPUs (AMD EPYC, AMD EPYC 9755, Intel Xeon).", "r²SCAN+rVV10 relaxation in our DFT code, 18 runs (109 atoms): 195 to 1,081 s each on 16 vCPUs (AMD EPYC, AMD EPYC 9755, Intel Xeon).", "HSE06 single point in our DFT code (108 atoms): 14 s on one H100.", "HSE06 relaxation in our DFT code, 15 runs (109 atoms): 21 to 44 s each on one H100.", "HSE06 search for a lower electronic state in our DFT code, 5 runs (109 atoms): 63 to 161 s each on one H100.", "r²SCAN+rVV10 search for a lower electronic state in our DFT code, 5 runs (109 atoms): 521 to 3,310 s each on 16 vCPUs (AMD EPYC, Intel Xeon).", "screened hybrid single point in our DFT code (108 atoms): 31 s on one H200.", "screened hybrid single point with a search for a lower electronic state in our DFT code, 4 runs (109 atoms): 129 to 169 s each on one H100.", "rev-vdW-DF2 single point in our DFT code (108 atoms): 26 s on 16 vCPUs (AMD EPYC).", "rev-vdW-DF2 relaxation with a search for a lower electronic state in our DFT code, 4 runs (109 atoms): 292 to 452 s each on 16 vCPUs (AMD EPYC, AMD EPYC 9755, Intel Xeon 6975P-C).", "r²SCAN+rVV10 spin–orbit single point in our DFT code (108 atoms): 15 s on one H200.", "r²SCAN+rVV10 spin–orbit single point with a search for a lower electronic state in our DFT code, 4 runs (109 atoms): 53 to 93 s each on one H100.", "r²SCAN+rVV10 single point in our DFT code (243 atoms): 141 s on 32 vCPUs (AMD EPYC).", "r²SCAN+rVV10 relaxation in our DFT code, 4 runs (244 atoms): 37 to 43 s each on one H100."]}